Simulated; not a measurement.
{"material": "amorphous Mo₆₂B₂₈Si₁₀", "nominal_atomic_percent": {"B": 28.0, "Mo": 62.0, "Si": 10.0}, "how_its_cells_were_made": "The learned potential PET-MAD-S 1.6 cooled 6 melts of about 100 atoms (starting temperature 3600 to 3900 K) at 99 to 110 K/ps, with its pressure corrected to DFT's, to 45% of their starting temperature, and then to 300 K in a few ps. VASP, in r²SCAN at one k-point, without spin, then relaxed each glass's atoms and volume at 0 K. So fast a quench leaves more disorder than a real glass has, and the composition may really crystallise or unmix.", "cell": "Number 2 of 6. One cell's values scatter about the glass's.", "atoms_in_the_cell": {"B": 28, "Mo": 62, "Si": 10}, "structure": {"method": "A learned potential's quench, relaxed in r²SCAN by VASP.", "cubic_cell_side_angstrom": 10.868, "positions_angstrom": {"B": [[2.08, 0.76, 5.6], [9.13, 1.31, 10.49], [3.61, 9.01, 0.1], [1.98, 9.03, 7.94], [8.7, 6.73, 4.33], [5.95, 9.56, 8.52], [1.1, 2.59, 8.19], [7.45, 1.85, 6.52], [10.43, 4.4, 3.36], [7.25, 8.18, 0.87], [8.94, 4.04, 9.09], [0.18, 5.43, 9.92], [7.5, 9.39, 7.52], [3.02, 3.72, 5.87], [5.99, 1.08, 0.06], [10.69, 2.79, 3.92], [0.59, 7.38, 1.72], [7.25, 6.52, 1.36], [4.64, 7.48, 3.03], [3.87, 5.03, 5.13], [7.75, 3.39, 1.29], [7.31, 4.98, 9.37], [9.52, 9.91, 2.21], [0.35, 10.73, 5.08], [2.92, 7.73, 7.06], [2.78, 10.47, 8.66], [6.34, 2.12, 7.87], [2.04, 3.91, 7.3]], "Mo": [[1.67, 5.7, 5.78], [8.1, 7.47, 6.4], [6.09, 4.75, 0.55], [0.66, 2.51, 5.89], [7.72, 3.98, 7.28], [9.8, 8.86, 8.3], [4.15, 2.47, 0.06], [6.57, 5.47, 5.21], [3.54, 10.03, 6.6], [1.16, 8.61, 5.8], [10.64, 3.0, 10.13], [9.12, 6.22, 8.56], [7.31, 9.75, 2.57], [9.52, 4.97, 5.51], [5.11, 7.26, 0.91], [9.22, 7.59, 1.94], [1.87, 4.04, 3.64], [9.53, 2.13, 7.85], [3.82, 7.39, 5.03], [8.99, 9.62, 0.05], [3.6, 9.18, 2.2], [1.35, 9.47, 10.11], [5.61, 8.14, 6.73], [0.4, 5.21, 1.31], [8.48, 2.86, 4.81], [10.81, 0.57, 1.03], [1.33, 6.94, 8.5], [7.24, 7.9, 9.32], [5.88, 9.72, 0.06], [6.75, 7.47, 3.56], [5.33, 3.26, 5.86], [1.51, 1.32, 3.37], [0.91, 0.11, 7.39], [3.3, 4.85, 1.18], [6.85, 0.97, 4.33], [5.98, 0.2, 6.73], [10.84, 4.54, 7.76], [4.9, 5.22, 3.2], [9.67, 0.66, 3.7], [8.83, 5.17, 0.21], [9.06, 0.08, 6.41], [0.83, 9.35, 2.68], [7.67, 0.12, 9.12], [6.31, 3.06, 2.96], [1.98, 1.36, 9.84], [4.96, 0.61, 2.05], [5.24, 3.8, 8.88], [7.77, 1.05, 1.34], [3.21, 1.92, 7.35], [5.09, 9.69, 4.27], [0.04, 6.54, 3.8], [4.03, 8.41, 9.02], [2.44, 6.74, 2.95], [4.78, 0.65, 9.05], [4.06, 1.38, 4.68], [2.16, 4.33, 9.62], [8.22, 5.07, 2.88], [9.62, 8.86, 4.38], [2.19, 7.12, 0.21], [3.84, 5.59, 7.39], [7.4, 2.7, 9.98], [9.81, 2.87, 1.91]], "Si": [[7.33, 9.49, 5.22], [2.52, 0.23, 1.06], [2.58, 10.02, 4.32], [10.5, 6.96, 6.57], [4.17, 5.94, 9.85], [3.79, 2.8, 2.59], [10.41, 7.42, 10.52], [10.39, 0.26, 9.36], [1.59, 2.84, 1.1], [6.31, 5.98, 7.83]]}}, "density": {"method": "The volume that VASP's r²SCAN gave after the learned potential's quench.", "known_error": "Against 31 measured amorphous metals it was 3% high on average, and its root-mean-square error in a change was 9%.", "g_per_cm3": 8.45}, "resistivity": {"method": "Calculated by the Kubo–Greenwood formula, in r²SCAN without spin, by our plane-wave PAW DFT code, at 500 eV on a shifted 3×3×3 mesh. The formula's delta function is broadened to a half-width of 0.1 eV at 1/e of its height. The conductivity is averaged over the axes. The structure is VASP's relaxed one, with no thermal motion, so the temperature enters only by the Fermi function. Spin–orbit coupling, localisation beyond the cell, and a real sample's impurities, voids and surfaces are left out.", "known_error": "It narrowly missed our bar on 93 measured amorphous metals with under 40% of Mn, Fe and Co. It was about 10% low on average, and the root-mean-square error of the logarithm was 26% (32% among films), against 53% for one constant. By a split made afterwards, the 71 that are based on transition metals give 21% against 28%, with 83% of clearly different pairs in the right order, where our bar is 85%. All ten that measure over 300 µΩ cm came out at 0.4 to 0.7 of that. Only one of the 93 held nitrogen, and none was a boride or phosphide of an early transition metal.", "cautions": ["Some of these results are doubtful; see the notes after them."], "at_300_k_microohm_cm": 155.0, "at_other_broadenings_microohm_cm": {"0.05 eV": 161.0, "0.2 eV": 151.0, "0.4 eV": 141.0}, "notes_on_the_results": {"cautions": ["In this cell, the program found no broadening at which the conductivity is level at 300 K.", "Among the checked alloys that were calculated at 100 to 200 µΩ cm, one constant did as well as this method (22%), so a small difference from another such alloy may not be real."]}}, "density_of_states": {"method": "Our sums over the same levels, in r²SCAN without spin, by our plane-wave PAW DFT code, each broadened by exp(−x²/s²) with s = 0.15 eV, and counting both spins.", "known_error": "It wasn't checked against measurements. A measured Sommerfeld coefficient is larger than the bare one, by the electrons' coupling to vibrations and spins.", "at_the_fermi_level_per_ev_and_atom": 0.51}, "run_times": ["r²SCAN ground state and Kubo–Greenwood sums in our DFT code (100 atoms): 134 s on 16 vCPUs (AMD EPYC)."]}